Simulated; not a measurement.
{"formula": "C17H16O4S2", "space_group": "C2/c", "property": "effective masses", "method": {"name": "r²SCAN+rVV10 without spin–orbit coupling or phonons, as the bare bands' conductivity masses, averaged over each edge's carriers at 300 K", "program": "The DFT code and BoltzTraP2 26.3.1"}, "notes": ["A carrier's mass is the harmonic mean over directions.", "The distance to the next band is the least at one k-point, among the states within 0.1 eV of the edge.", "Coordinates of k are in the reciprocal axes of the conventional cell.", "The remaining notes are on the crystal's structure and ground state.", "In a crystal of molecules, the gap in r²SCAN+rVV10 was typically 35 to 45% narrower than by G₀W₀ in our tests."], "values": {"electron_mass_mₑ": 5.2, "electron_masses_by_direction_mₑ": {"along b": 3.1, "along c": 4.3, "normal to the bc plane": 45}, "electron_density_of_states_mass_mₑ": 6.5, "effective_density_of_conduction_states_at_300_K_per_cm3": 4.2e+20, "conduction_bottom_at": "near k = (0, 0.45, 0)", "distance_to_the_next_conduction_band_eV": 0.08, "hole_mass_mₑ": 4.8, "hole_masses_by_direction_mₑ": {"at 5° from a": 3.0, "along b": 5.5, "at 5° from the normal to the ab plane": 8.7}, "hole_density_of_states_mass_mₑ": 4.5, "effective_density_of_valence_states_at_300_K_per_cm3": 2.4e+20, "valence_top_at": "Γ", "distance_to_the_next_valence_band_eV": 0.0}, "structure": {"cell": {"a": 15.361, "b": 11.759, "c": 8.66, "beta": 105.41}, "sites": [["C", "4e", 0, 0.0784, 0.25], ["C", "8f", 0.042, 0.1956, 0.9976], ["C", "8f", 0.0524, 0.304, 0.9582], ["C", "8f", 0.1162, 0.3463, 0.8751], ["C", "8f", 0.1174, 0.4633, 0.8443], ["C", "8f", 0.1743, 0.2748, 0.8191], ["C", "8f", 0.1747, 0.4923, 0.26], ["C", "8f", 0.2308, 0.3192, 0.7334], ["C", "8f", 0.2311, 0.4356, 0.7037], ["H", "8f", 0.0072, 0.3667, 0.9872], ["H", "8f", 0.0532, 0.0247, 0.2263], ["H", "8f", 0.0818, 0.1237, 0.9774], ["H", "8f", 0.0731, 0.4802, 0.387], ["H", "8f", 0.1737, 0.1838, 0.8388], ["H", "8f", 0.1742, 0.4017, 0.2376], ["H", "8f", 0.226, 0.0309, 0.3669], ["H", "8f", 0.2265, 0.2363, 0.3141], ["O", "8f", 0.0923, 0.2581, 0.3887], ["O", "8f", 0.1022, 0.0743, 0.536], ["S", "8f", 0.0485, 0.1581, 0.4284]], "relaxed_in": "r²SCAN+rVV10", "starting_structure": "a measured one from the Crystallography Open Database"}, "ground_state": {"method": "r²SCAN+rVV10", "program": "dft", "energy_above_hull_meV_per_atom": 240, "magnetic_order": "none"}, "notes_on_the_results": {"on_the_method": {"known_error": "We have no test on crystals of molecules or on bands as narrow as its electrons' and holes', whose masses depend strongly on the functional, and whose real carriers often hop as small polarons."}}, "run_times": {"this_property": ["r²SCAN+rVV10 single point with band energies, 7 runs (78 atoms, 12 k-points): from 10 s (bands at 1 k-point) to 75 s (bands at 320 k-points) on 16 vCPUs (AMD EPYC), summing to 4.8 min.", "BoltzTraP2, band interpolation and Boltzmann transport (78 atoms, 8 bands, 499 irreducible k-points): 12 s on 4 vCPUs (AMD EPYC).", "Together these used 78 vCPU-minutes."]}}